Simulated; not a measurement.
{"material": "Ir₂Si on β-Ga₂O₃(001)", "family": "contacts to zinc oxide and gallium oxide", "design": {"semiconductor": "beta-Ga2O3", "face": "(001)", "contact": "Ir2Si"}, "name": "Ir₂Si on β-Ga₂O₃(001)", "semiconductor": "beta-Ga2O3", "semiconductor_face": "(001)", "contact": "Ir2Si", "contact_structure": "Co₂Si type", "contact_space_group": "Pnma", "spin": "none, so any magnetic order is left out", "terminating_element": null, "segregated_element": null, "method": "Periodic cells of alternating semiconductor and contact, each with two interfaces and its own orientation of the contact, which takes the strain. The learned potential PET-MAD chose each cell's endings and arrangement. The DFT code then relaxed all but the semiconductor's middle in r²SCAN (PAW, 480 eV). A barrier joins r²SCAN's Fermi level to the bulk's HSE06 band edges through the electrostatic potential in that middle. It and the interface energy are means of the cell's two interfaces. The interface energy is against the bulk semiconductor and the strained contact, whose strain energy is the learned potential's, at the chemical potentials given, which are in the middle of any range that is left free, and against the pure element for any added atoms. That with no reservoir has each cell at the potentials that favour it least, of those that the two crystals allow. A relaxation has settled once its forces are under 0.12 eV/Å and the next step promises under 0.03 eV, or once they are under 0.35 eV/Å and two steps have gained under 0.03 eV.", "check_against_measurements": {"summary": "This method failed its comparison with measurements on such contacts. Against published electron barriers of 28 contacts on ZnO and β-Ga₂O₃, it was 0.57 eV off (root mean square), and 0.28 eV too low on average. The difference between two contacts was 0.75 eV off, which is worse than the 0.25 eV of predicting none, as it makes barriers vary with the metal far more than measured ones do. Compounds and interface energies are unchecked. That comparison came before the search was made to favour stoichiometric faces, and a rerun of most of its cases was still worse than predicting none. The calculated gaps of ZnO and β-Ga₂O₃ are only 2.50 and 4.19 eV, against a measured 3.35 (as quoted in Allen's thesis, University of Canterbury, 2008) and 4.88 (as quoted by Mock et al., Physical Review B 96, 245205, 2017), so hole barriers are probably too low. So these values are this method's, and aren't known to be a real contact's.", "properties": {}}, "notes": ["every interface is clean and at 0 K; the search lets the outer 3 to 4 Å of each crystal mix, which for a reactive metal can take up most or all of the contact, as that may be only 11 Å thick", "the search is short and can miss the lowest arrangement, and the barriers have no image lowering or band bending", "the k-mesh is shifted to leave out the zone's centre, so states at a band's very edge aren't sampled; a negative barrier means that the Fermi level lies in the band, and its size is rough", "in choosing the cells, any more or less O than a stoichiometric face has was priced at whichever end of the semiconductor's range of chemical potentials favours it least"], "caution": "Some of these results are doubtful; see the notes after them.", "electron_barrier_eV": 0.34, "hole_barrier_eV": 3.85, "hse06_band_gap_eV": 4.19, "interface_energy_J_per_m2": 1.27, "interface_energy_with_no_reservoir_J_per_m2": 1.54, "values_are": "means over the cells", "cells_without_a_result": 0, "barrier_standard_error_eV": 0.19, "barrier_standard_error_is": "from the 0.27 eV by which such a contact's cells usually scatter", "chemical_potentials_against_the_elements_eV": {"Ga": -2.61, "O": -1.74, "Ir": -0.37, "Si": -0.74}, "cells": [{"contact_face": "(101)", "contact_strains_percent": [5.2, -4.6], "area_angstrom2": 74.5, "formula": "Ga64Ir45O96Si26", "electron_barrier_eV": 0.41, "hole_barrier_eV": 3.77, "interface_energy_J_per_m2": 1.1, "rough_electron_barriers_at_the_semiconductors_upper_and_lower_faces_from_the_field_in_its_middle_eV": [0.21, 0.62], "k_mesh": [4, 4, 1], "largest_force_eV_per_angstrom": 0.119, "relaxation_settled": true, "thickest_mixed_layer_angstrom": 0.0, "contact_atoms": 71, "contact_atoms_over_3.6_angstrom_from_the_semiconductors": 45, "structure_from_the_learned_potential": {"lattice_angstrom": [[4.557, 6.128, 0.0], [-7.596, 6.128, 0.0], [-1.233, 4.426, 36.384]], "species": ["Ir", "Ir", "Ir", "Ir", "Si", "Ir", "Si", "Ir", "Ir", "Ir", "Ir", "Ir", "Ir", "Ir", "Ir", "Ir", "Si", "Si", "Si", "Si", "Si", "O", "O", "O", "O", "Ga", "Ga", "O", "Ga", "Ga", "O", "O", "O", "Ga", "Ga", "Ga", "Ga", "O", "O", "O", "O", "O", "O", "O", "O", "Ga", "Ga", "Ga", "Ga", "O", "O", "O", "O", "Ga", "Ga", "Ga", "Ga", "O", "O", "O", "O", "O", "O", "O", "O", "Ga", "Ga", "Ga", "Ga", "O", "O", "O", "O", "Ga", "Ga", "Ga", "Ga", "O", "O", "O", "O", "O", "O", "O", "O", "Ga", "Ga", "Ga", "Ga", "O", "O", "O", "O", "Ga", "Ga", "Ga", "Ga", "O", "O", "O", "O", "O", "O", "O", "O", "Ga", "Ga", "Ga", "Ga", "O", "O", "O", "O", "Ga", "Ga", "Ga", "Ga", "O", "O", "O", "O", "O", "O", "O", "O", "Ga", "Ga", "Ga", "Ga", "O", "O", "O", "O", "Ga", "Ga", "Ga", "Ga", "O", "O", "O", "O", "O", "O", "O", "O", "Ga", "Ga", "Ga", "Ga", "O", "O", "O", "O", "Ga", "Ga", "Ga", "Ga", "O", "O", "O", "O", "O", "O", "O", "O", "Ga", "Ga", "Ga", "Ga", "O", "O", "O", "Ga", "O", "Ga", "Ga", "Ga", "O", "O", "O", "O", "Si", "Si", "Si", "Ir", "Si", "Si", "Ir", "Ir", "Ir", "Ir", "Ir", "Ir", "Ir", "Ir", "Si", "Ir", "Ir", "Si", "Ir", "Ir", "Ir", "Ir", "Si", "Si", "Si", "Si", "Ir", "Ir", "Ir", "Ir", "Ir", "Ir", "Si", "Si", "Ir", "Ir", "Ir", "Ir", "Si", "Si", "Ir", "Ir", "Ir", "Ir", "Ir", "Ir", "Si", "Si", "Si", "Si"], "cartesian_positions_angstrom": [[1.703, 2.314, -15.23], [-4.043, 10.739, -15.123], [-3.289, 3.205, -15.045], [-0.957, 6.363, -14.973], [-5.834, 5.53, -14.817], [-1.461, 9.322, -15.017], [-3.586, 8.3, -14.903], [-0.598, 3.576, -14.427], [1.714, 6.615, -13.932], [-0.001, 0.72, -13.663], [-4.794, 6.927, -13.295], [-2.2, 7.712, -12.984], [1.825, 3.802, -12.9], [-3.0, 10.179, -12.73], [-0.264, 9.78, -12.662], [-2.25, 3.438, -12.517], [0.065, 7.266, -12.4], [-3.004, 5.591, -12.192], [2.979, 5.716, -12.163], [-0.048, 2.576, -12.166], [-6.075, 5.568, -11.97], [0.046, 6.569, -10.852], [3.011, 6.331, -10.635], [-3.02, 6.18, -10.608], [-6.087, 6.226, -10.496], [1.692, 3.521, -10.414], [-3.028, 9.472, -10.345], [0.05, 2.36, -10.295], [-0.014, 9.492, -10.207], [-1.622, 3.467, -10.201], [-4.549, 8.483, -9.854], [-1.552, 8.51, -9.725], [1.511, 8.541, -9.62], [-1.495, 6.648, -9.464], [1.496, 6.652, -9.45], [-0.022, 0.456, -9.38], [-4.536, 6.642, -9.365], [1.505, 4.72, -8.951], [-1.44, 4.739, -8.873], [-3.071, 10.8, -8.864], [-4.553, 4.703, -8.81], [0.009, 6.747, -8.112], [3.05, 6.767, -8.104], [-6.106, 6.77, -8.08], [-3.024, 6.742, -8.076], [3.053, 4.808, -7.455], [-1.526, 10.947, -7.428], [0.005, 4.83, -7.449], [-3.059, 4.848, -7.387], [-0.006, 2.91, -7.25], [-4.557, 9.048, -7.124], [-1.509, 9.065, -7.06], [-3.036, 2.961, -7.027], [0.008, 8.082, -6.78], [-3.032, 8.092, -6.774], [-1.518, 1.969, -6.778], [-6.084, 8.104, -6.777], [-3.045, 11.321, -6.279], [-4.576, 5.235, -6.26], [1.524, 5.158, -6.306], [-1.506, 5.187, -6.281], [0.004, 7.578, -5.028], [-1.51, 1.472, -5.032], [-3.041, 7.597, -5.025], [-6.086, 7.623, -5.03], [-3.038, 10.878, -4.484], [-4.557, 4.751, -4.484], [1.519, 4.751, -4.484], [-1.519, 4.751, -4.484], [0.0, 3.757, -4.196], [-4.557, 9.885, -4.196], [-3.038, 3.757, -4.196], [-1.519, 9.885, -4.196], [0.0, 1.848, -3.866], [-4.557, 7.976, -3.866], [1.519, 7.976, -3.866], [-1.519, 7.976, -3.866], [-3.038, 12.213, -3.178], [-4.557, 6.085, -3.178], [1.519, 6.085, -3.178], [-1.519, 6.085, -3.178], [0.0, 8.141, -2.462], [-1.519, 2.013, -2.462], [-3.038, 8.141, -2.462], [-6.076, 8.141, -2.462], [0.0, 6.251, -1.775], [3.038, 6.251, -1.775], [-3.038, 6.251, -1.775], [-6.076, 6.251, -1.775], [0.0, 4.341, -1.445], [3.038, 4.341, -1.445], [-3.038, 4.341, -1.445], [-1.519, 10.469, -1.445], [0.0, 9.476, -1.156], [-1.519, 3.348, -1.156], [-3.038, 9.476, -1.156], [1.519, 3.348, -1.156], [0.0, 0.476, -0.616], [-4.557, 6.604, -0.616], [1.519, 6.604, -0.616], [-1.519, 6.604, -0.616], [0.0, 9.008, 0.616], [-1.519, 2.88, 0.616], [-3.038, 9.008, 0.616], [1.519, 2.88, 0.616], [0.0, 0.008, 1.156], [-4.557, 6.136, 1.156], [1.519, 6.136, 1.156], [-1.519, 6.136, 1.156], [0.0, 5.143, 1.445], [3.038, 5.143, 1.445], [-3.038, 5.143, 1.445], [-6.076, 5.143, 1.445], [0.0, 3.233, 1.775], [-4.557, 9.361, 1.775], [-3.038, 3.233, 1.775], [-1.519, 9.361, 1.775], [0.0, 1.343, 2.462], [-4.557, 7.471, 2.462], [1.519, 7.471, 2.462], [-1.519, 7.471, 2.462], [0.0, 9.527, 3.178], [-1.519, 3.399, 3.178], [-3.038, 9.527, 3.178], [1.519, 3.399, 3.178], [0.0, 7.636, 3.866], [-1.519, 1.509, 3.866], [-3.038, 7.636, 3.866], [-6.076, 7.636, 3.866], [0.0, 5.727, 4.196], [3.038, 5.727, 4.196], [-3.038, 5.727, 4.196], [-6.076, 5.727, 4.196], [-4.557, 4.734, 4.484], [-1.519, 4.734, 4.484], [-3.038, 10.861, 4.484], [1.519, 4.734, 4.484], [-0.008, 1.889, 5.028], [-4.56, 8.033, 5.032], [1.529, 7.991, 5.038], [-1.519, 8.018, 5.034], [-4.541, 4.246, 6.266], [-1.518, 4.284, 6.279], [-3.047, 10.43, 6.287], [1.515, 4.32, 6.301], [-4.56, 7.529, 6.782], [0.001, 1.383, 6.765], [-1.528, 7.524, 6.785], [1.525, 7.511, 6.786], [-3.047, 6.543, 7.079], [-6.076, 6.517, 7.01], [-0.005, 6.558, 7.106], [3.048, 6.574, 7.245], [-1.498, 10.761, 7.39], [3.036, 4.658, 7.44], [-3.034, 4.654, 7.426], [-0.018, 4.674, 7.438], [-4.548, 8.883, 8.102], [-1.54, 8.874, 8.103], [-0.016, 2.716, 8.092], [-3.015, 2.71, 8.103], [-4.551, 4.752, 8.831], [-3.099, 10.876, 8.907], [-1.52, 4.794, 8.865], [1.536, 4.785, 8.922], [1.534, 2.834, 9.381], [-3.036, 8.97, 9.483], [-0.034, 8.974, 9.414], [-1.518, 2.907, 9.39], [-3.02, 7.112, 9.74], [-5.992, 7.062, 9.553], [-0.04, 7.117, 9.785], [-4.506, 6.058, 10.226], [3.004, 7.148, 10.217], [-2.89, 12.216, 10.165], [-1.542, 6.133, 10.334], [1.332, 6.008, 10.362], [0.065, 3.2, 10.597], [-1.512, 9.417, 10.716], [-3.072, 3.123, 10.606], [-4.673, 8.999, 10.852], [3.068, 7.028, 12.062], [0.124, 3.855, 12.107], [-1.642, 10.167, 12.253], [-4.068, 10.327, 12.599], [-4.901, 7.998, 12.327], [-2.983, 3.761, 12.094], [-6.864, 6.346, 12.504], [-4.303, 5.57, 12.688], [-1.536, 5.487, 12.687], [-2.579, 7.985, 12.958], [1.297, 5.719, 12.851], [-1.402, 2.717, 13.529], [1.368, 2.93, 13.957], [-0.756, 9.545, 14.569], [-0.754, 7.145, 14.355], [3.573, 6.09, 14.439], [-2.959, 6.294, 14.965], [-2.997, 3.941, 14.869], [-5.748, 6.35, 14.981], [-3.558, 9.488, 14.983], [-0.524, 4.848, 15.138], [1.36, 7.642, 15.173], [-0.095, 1.802, 15.625], [1.893, 4.88, 15.486], [-2.31, 10.928, 16.403], [-4.673, 7.919, 16.399], [-4.277, 4.834, 16.803], [-1.923, 8.155, 16.73], [3.004, 6.488, 17.025], [0.868, 3.41, 17.001], [-1.85, 3.346, 17.071], [0.202, 6.175, 17.358], [0.371, 8.61, 17.193], [-2.12, 5.769, 17.355], [-6.459, 6.843, 17.707], [-4.15, 9.916, 17.678], [-1.599, 10.248, 18.664], [-3.784, 7.169, 18.568], [-0.536, 2.198, 18.949], [1.507, 5.392, 19.22], [1.694, 7.804, 19.017], [-0.82, 4.731, 19.674], [-3.545, 4.467, 19.39], [-1.168, 7.635, 19.299], [3.819, 5.841, 19.506], [1.604, 3.057, 19.57], [-5.526, 6.042, 19.914], [-3.341, 9.195, 19.976], [-0.122, 9.222, 20.979], [-2.581, 6.092, 20.811]]}, "structure_relaxed_in_r2scan": {"lattice_angstrom": [[4.557, 6.128, 0.0], [-7.596, 6.128, 0.0], [-1.254, 4.434, 36.376]], "species": ["Ir", "Ir", "Ir", "Ir", "Si", "Ir", "Si", "Ir", "Ir", "Ir", "Ir", "Ir", "Ir", "Ir", "Ir", "Ir", "Si", "Si", "Si", "Si", "Si", "O", "O", "O", "O", "Ga", "Ga", "O", "Ga", "Ga", "O", "O", "O", "Ga", "Ga", "Ga", "Ga", "O", "O", "O", "O", "O", "O", "O", "O", "Ga", "Ga", "Ga", "Ga", "O", "O", "O", "O", "Ga", "Ga", "Ga", "Ga", "O", "O", "O", "O", "O", "O", "O", "O", "Ga", "Ga", "Ga", "Ga", "O", "O", "O", "O", "Ga", "Ga", "Ga", "Ga", "O", "O", "O", "O", "O", "O", "O", "O", "Ga", "Ga", "Ga", "Ga", "O", "O", "O", "O", "Ga", "Ga", "Ga", "Ga", "O", "O", "O", "O", "O", "O", "O", "O", "Ga", "Ga", "Ga", "Ga", "O", "O", "O", "O", "Ga", "Ga", "Ga", "Ga", "O", "O", "O", "O", "O", "O", "O", "O", "Ga", "Ga", "Ga", "Ga", "O", "O", "O", "O", "Ga", "Ga", "Ga", "Ga", "O", "O", "O", "O", "O", "O", "O", "O", "Ga", "Ga", "Ga", "Ga", "O", "O", "O", "O", "Ga", "Ga", "Ga", "Ga", "O", "O", "O", "O", "O", "O", "O", "O", "Ga", "Ga", "Ga", "Ga", "O", "O", "O", "Ga", "O", "Ga", "Ga", "Ga", "O", "O", "O", "O", "Si", "Si", "Si", "Ir", "Si", "Si", "Ir", "Ir", "Ir", "Ir", "Ir", "Ir", "Ir", "Ir", "Si", "Ir", "Ir", "Si", "Ir", "Ir", "Ir", "Ir", "Si", "Si", "Si", "Si", "Ir", "Ir", "Ir", "Ir", "Ir", "Ir", "Si", "Si", "Ir", "Ir", "Ir", "Ir", "Si", "Si", "Ir", "Ir", "Ir", "Ir", "Ir", "Ir", "Si", "Si", "Si", "Si"], "cartesian_positions_angstrom": [[1.77, 2.313, -15.224], [-4.08, 10.69, -15.086], [-3.267, 3.195, -15.005], [-0.926, 6.383, -14.975], [-5.787, 5.492, -14.837], [-1.449, 9.297, -15.072], [-3.54, 8.224, -14.881], [-0.598, 3.531, -14.386], [1.722, 6.632, -13.957], [0.022, 0.724, -13.675], [-4.75, 6.83, -13.308], [-2.158, 7.732, -12.963], [1.839, 3.802, -12.894], [-3.005, 10.177, -12.686], [-0.283, 9.791, -12.666], [-2.291, 3.483, -12.464], [0.068, 7.229, -12.422], [-2.954, 5.654, -12.162], [2.972, 5.744, -12.187], [-0.066, 2.606, -12.167], [-6.1, 5.591, -11.967], [0.051, 6.563, -10.851], [3.002, 6.328, -10.639], [-3.024, 6.189, -10.56], [-6.096, 6.222, -10.476], [1.686, 3.517, -10.424], [-3.024, 9.469, -10.326], [0.041, 2.355, -10.275], [-0.001, 9.495, -10.215], [-1.622, 3.46, -10.178], [-4.553, 8.498, -9.824], [-1.538, 8.522, -9.702], [1.508, 8.536, -9.59], [-1.494, 6.658, -9.464], [1.491, 6.65, -9.466], [-0.029, 0.464, -9.389], [-4.539, 6.649, -9.37], [1.504, 4.722, -8.929], [-1.451, 4.742, -8.839], [-3.069, 10.808, -8.834], [-4.554, 4.705, -8.79], [0.007, 6.753, -8.103], [3.051, 6.773, -8.096], [-6.108, 6.778, -8.066], [-3.03, 6.757, -8.056], [3.051, 4.822, -7.46], [-1.526, 10.962, -7.432], [0.007, 4.845, -7.45], [-3.056, 4.863, -7.397], [-0.007, 2.926, -7.208], [-4.56, 9.069, -7.078], [-1.511, 9.081, -7.027], [-3.036, 2.975, -6.996], [0.007, 8.095, -6.788], [-3.034, 8.105, -6.773], [-1.523, 1.976, -6.782], [-6.083, 8.11, -6.777], [-3.046, 11.328, -6.264], [-4.573, 5.238, -6.247], [1.524, 5.169, -6.291], [-1.506, 5.194, -6.266], [0.004, 7.598, -5.02], [-1.511, 1.488, -5.022], [-3.04, 7.613, -5.012], [-6.086, 7.636, -5.017], [-3.038, 10.878, -4.484], [-4.557, 4.751, -4.484], [1.519, 4.751, -4.484], [-1.519, 4.751, -4.484], [0.0, 3.757, -4.196], [-4.557, 9.885, -4.196], [-3.038, 3.757, -4.196], [-1.519, 9.885, -4.196], [0.0, 1.848, -3.866], [-4.557, 7.976, -3.866], [1.519, 7.976, -3.866], [-1.519, 7.976, -3.866], [-3.038, 12.213, -3.178], [-4.557, 6.085, -3.178], [1.519, 6.085, -3.178], [-1.519, 6.085, -3.178], [0.0, 8.141, -2.462], [-1.519, 2.013, -2.462], [-3.038, 8.141, -2.462], [-6.076, 8.141, -2.462], [0.0, 6.251, -1.775], [3.038, 6.251, -1.775], [-3.038, 6.251, -1.775], [-6.076, 6.251, -1.775], [0.0, 4.341, -1.445], [3.038, 4.341, -1.445], [-3.038, 4.341, -1.445], [-1.519, 10.469, -1.445], [0.0, 9.476, -1.156], [-1.519, 3.348, -1.156], [-3.038, 9.476, -1.156], [1.519, 3.348, -1.156], [0.0, 0.476, -0.616], [-4.557, 6.604, -0.616], [1.519, 6.604, -0.616], [-1.519, 6.604, -0.616], [0.0, 9.008, 0.616], [-1.519, 2.88, 0.616], [-3.038, 9.008, 0.616], [1.519, 2.88, 0.616], [0.0, 0.008, 1.156], [-4.557, 6.136, 1.156], [1.519, 6.136, 1.156], [-1.519, 6.136, 1.156], [0.0, 5.143, 1.445], [3.038, 5.143, 1.445], [-3.038, 5.143, 1.445], [-6.076, 5.143, 1.445], [0.0, 3.233, 1.775], [-4.557, 9.361, 1.775], [-3.038, 3.233, 1.775], [-1.519, 9.361, 1.775], [0.0, 1.343, 2.462], [-4.557, 7.471, 2.462], [1.519, 7.471, 2.462], [-1.519, 7.471, 2.462], [0.0, 9.527, 3.178], [-1.519, 3.399, 3.178], [-3.038, 9.527, 3.178], [1.519, 3.399, 3.178], [0.0, 7.636, 3.866], [-1.519, 1.509, 3.866], [-3.038, 7.636, 3.866], [-6.076, 7.636, 3.866], [0.0, 5.727, 4.196], [3.038, 5.727, 4.196], [-3.038, 5.727, 4.196], [-6.076, 5.727, 4.196], [-4.557, 4.734, 4.484], [-1.519, 4.734, 4.484], [-3.038, 10.861, 4.484], [1.519, 4.734, 4.484], [-0.008, 1.872, 5.019], [-4.56, 8.017, 5.02], [1.528, 7.973, 5.029], [-1.519, 7.999, 5.024], [-4.542, 4.234, 6.249], [-1.517, 4.278, 6.265], [-3.048, 10.425, 6.275], [1.514, 4.319, 6.289], [-4.562, 7.517, 6.783], [0.003, 1.371, 6.769], [-1.531, 7.517, 6.79], [1.521, 7.502, 6.791], [-3.048, 6.526, 7.037], [-6.076, 6.496, 6.963], [-0.008, 6.542, 7.08], [3.046, 6.558, 7.21], [-1.499, 10.746, 7.396], [3.036, 4.644, 7.45], [-3.034, 4.638, 7.424], [-0.018, 4.659, 7.445], [-4.55, 8.876, 8.079], [-1.533, 8.864, 8.092], [-0.021, 2.71, 8.078], [-3.014, 2.7, 8.1], [-4.544, 4.751, 8.794], [-3.096, 10.871, 8.889], [-1.523, 4.786, 8.84], [1.535, 4.78, 8.905], [1.532, 2.817, 9.378], [-3.038, 8.967, 9.497], [-0.034, 8.976, 9.431], [-1.524, 2.904, 9.404], [-3.009, 7.103, 9.703], [-5.998, 7.051, 9.495], [-0.033, 7.109, 9.784], [-4.51, 6.07, 10.189], [3.004, 7.144, 10.216], [-2.868, 12.206, 10.182], [-1.543, 6.131, 10.318], [1.34, 6.004, 10.369], [0.054, 3.212, 10.572], [-1.502, 9.445, 10.677], [-3.074, 3.137, 10.61], [-4.677, 8.965, 10.799], [3.086, 7.02, 12.061], [0.108, 3.858, 12.094], [-1.632, 10.165, 12.245], [-4.043, 10.306, 12.554], [-4.906, 7.993, 12.308], [-3.0, 3.736, 12.128], [-6.837, 6.346, 12.498], [-4.27, 5.595, 12.629], [-1.554, 5.495, 12.66], [-2.602, 7.999, 12.963], [1.289, 5.72, 12.847], [-1.402, 2.715, 13.525], [1.35, 2.935, 13.914], [-0.756, 9.551, 14.522], [-0.774, 7.155, 14.315], [3.5, 6.129, 14.37], [-2.935, 6.259, 14.98], [-2.974, 3.903, 14.965], [-5.728, 6.349, 14.952], [-3.576, 9.512, 14.985], [-0.477, 4.842, 15.089], [1.335, 7.639, 15.126], [-0.038, 1.755, 15.581], [1.968, 4.822, 15.557], [-2.241, 10.866, 16.371], [-4.687, 7.938, 16.391], [-4.301, 4.796, 16.813], [-1.899, 8.183, 16.718], [3.013, 6.548, 16.969], [0.829, 3.366, 17.019], [-1.854, 3.436, 17.171], [0.183, 6.163, 17.326], [0.41, 8.586, 17.193], [-2.189, 5.856, 17.401], [-6.449, 6.796, 17.639], [-4.17, 9.982, 17.636], [-1.621, 10.26, 18.688], [-3.825, 7.258, 18.603], [-0.498, 2.182, 18.932], [1.507, 5.359, 19.126], [1.707, 7.779, 19.017], [-0.778, 4.668, 19.69], [-3.546, 4.48, 19.412], [-1.168, 7.629, 19.304], [3.813, 5.844, 19.466], [1.672, 3.048, 19.564], [-5.535, 6.085, 19.895], [-3.342, 9.219, 20.018], [-0.207, 9.247, 20.963], [-2.542, 6.11, 20.761]]}}, {"contact_face": "(101)", "contact_strains_percent": [5.2, -4.6], "area_angstrom2": 74.5, "formula": "Ga64Ir47O96Si27", "electron_barrier_eV": 0.27, "hole_barrier_eV": 3.92, "interface_energy_J_per_m2": 1.43, "rough_electron_barriers_at_the_semiconductors_upper_and_lower_faces_from_the_field_in_its_middle_eV": [-0.05, 0.59], "k_mesh": [4, 4, 1], "largest_force_eV_per_angstrom": 0.047, "relaxation_settled": true, "thickest_mixed_layer_angstrom": 0.0, "contact_atoms": 74, "contact_atoms_over_3.6_angstrom_from_the_semiconductors": 46, "structure_from_the_learned_potential": {"lattice_angstrom": [[4.557, 6.128, 0.0], [-7.596, 6.128, 0.0], [3.654, 1.116, 36.74]], "species": ["Ir", "Ir", "Ir", "Ir", "Ir", "Ir", "Si", "Si", "Ir", "Ir", "Ir", "Ir", "Si", "Ir", "Ir", "Ir", "Ir", "Si", "Ir", "Si", "Si", "Si", "O", "O", "Ga", "O", "O", "O", "Ga", "Ga", "Ga", "O", "O", "Ga", "Ga", "Ga", "O", "Ga", "O", "O", "O", "O", "O", "O", "O", "O", "Ga", "Ga", "Ga", "Ga", "O", "O", "O", "O", "Ga", "Ga", "Ga", "Ga", "O", "O", "O", "O", "O", "O", "O", "O", "Ga", "Ga", "Ga", "Ga", "O", "O", "O", "O", "Ga", "Ga", "Ga", "Ga", "O", "O", "O", "O", "O", "O", "O", "O", "Ga", "Ga", "Ga", "Ga", "O", "O", "O", "O", "Ga", "Ga", "Ga", "Ga", "O", "O", "O", "O", "O", "O", "O", "O", "Ga", "Ga", "Ga", "Ga", "O", "O", "O", "O", "Ga", "Ga", "Ga", "Ga", "O", "O", "O", "O", "O", "O", "O", "O", "Ga", "Ga", "Ga", "Ga", "O", "O", "O", "O", "Ga", "Ga", "Ga", "Ga", "O", "O", "O", "O", "O", "O", "O", "O", "Ga", "Ga", "Ga", "Ga", "O", "O", "O", "O", "Ga", "Ga", "Ga", "Ga", "O", "O", "O", "O", "O", "O", "O", "O", "Ga", "Ga", "Ga", "Ga", "O", "O", "O", "Ga", "O", "Ga", "Ga", "O", "O", "O", "Ga", "O", "Si", "Si", "Si", "Si", "Ir", "Ir", "Ir", "Si", "Ir", "Ir", "Ir", "Si", "Ir", "Ir", "Ir", "Ir", "Si", "Ir", "Si", "Ir", "Ir", "Ir", "Ir", "Ir", "Si", "Si", "Si", "Si", "Ir", "Ir", "Ir", "Ir", "Ir", "Ir", "Si", "Si", "Ir", "Ir", "Ir", "Ir", "Si", "Si", "Ir", "Ir", "Ir", "Ir", "Ir", "Ir", "Si", "Si", "Si", "Si"], "cartesian_positions_angstrom": [[-1.076, 3.503, -15.313], [1.083, 6.498, -15.248], [-6.071, 5.005, -14.914], [-3.81, 8.084, -14.856], [-1.007, 8.287, -14.937], [-3.327, 5.211, -14.935], [-3.281, 2.78, -14.799], [-1.107, 5.878, -14.589], [3.347, 4.727, -14.422], [-6.409, 7.647, -13.906], [-1.623, 1.29, -13.529], [0.851, 4.218, -13.359], [-2.201, 8.861, -12.909], [-1.824, 4.04, -12.817], [-4.697, 3.885, -12.815], [0.232, 6.697, -12.668], [-2.998, 6.621, -12.622], [-5.351, 6.196, -12.411], [-4.462, 9.187, -12.363], [2.591, 5.459, -12.203], [-0.109, 2.425, -12.148], [1.475, 8.491, -11.837], [-5.923, 6.185, -10.793], [2.951, 6.071, -10.679], [-1.502, 4.795, -10.63], [-0.143, 6.241, -10.592], [-2.879, 6.323, -10.527], [0.128, 2.211, -10.474], [-0.187, 9.742, -10.361], [-3.224, 9.432, -10.237], [1.708, 3.311, -10.237], [1.417, 8.394, -10.174], [-1.591, 8.684, -9.79], [0.01, 0.392, -9.578], [1.457, 6.562, -9.456], [-4.509, 6.544, -9.426], [-4.578, 8.402, -9.404], [-1.513, 6.931, -9.214], [-3.075, 10.808, -8.908], [1.469, 4.629, -8.886], [-4.529, 4.697, -8.847], [-1.5, 4.77, -8.788], [3.023, 6.756, -8.208], [-6.146, 6.701, -8.156], [0.037, 6.819, -8.066], [-3.018, 6.768, -7.983], [3.024, 4.837, -7.434], [-0.009, 4.791, -7.444], [-1.537, 10.959, -7.429], [-3.002, 4.832, -7.416], [0.012, 2.871, -7.258], [-3.018, 2.929, -7.191], [-1.528, 9.066, -7.103], [-4.588, 9.106, -6.949], [-1.512, 1.936, -6.842], [-6.08, 8.042, -6.812], [0.024, 8.146, -6.742], [-3.066, 8.132, -6.718], [-3.052, 11.338, -6.288], [-4.56, 5.174, -6.288], [1.501, 5.212, -6.296], [-1.49, 5.167, -6.265], [0.002, 7.612, -5.019], [-1.52, 1.497, -5.065], [-3.033, 7.58, -4.998], [-6.086, 7.584, -5.042], [-3.038, 10.878, -4.484], [-4.557, 4.751, -4.484], [1.519, 4.751, -4.484], [-1.519, 4.751, -4.484], [0.0, 3.757, -4.196], [-4.557, 9.885, -4.196], [-3.038, 3.757, -4.196], [-1.519, 9.885, -4.196], [0.0, 1.848, -3.866], [-4.557, 7.976, -3.866], [1.519, 7.976, -3.866], [-1.519, 7.976, -3.866], [-3.038, 12.213, -3.178], [-4.557, 6.085, -3.178], [1.519, 6.085, -3.178], [-1.519, 6.085, -3.178], [0.0, 8.141, -2.462], [-1.519, 2.013, -2.462], [-3.038, 8.141, -2.462], [-6.076, 8.141, -2.462], [0.0, 6.251, -1.775], [3.038, 6.251, -1.775], [-3.038, 6.251, -1.775], [-6.076, 6.251, -1.775], [0.0, 4.341, -1.445], [3.038, 4.341, -1.445], [-3.038, 4.341, -1.445], [-1.519, 10.469, -1.445], [0.0, 9.476, -1.156], [-1.519, 3.348, -1.156], [-3.038, 9.476, -1.156], [1.519, 3.348, -1.156], [0.0, 0.476, -0.616], [-4.557, 6.604, -0.616], [1.519, 6.604, -0.616], [-1.519, 6.604, -0.616], [0.0, 9.008, 0.616], [-1.519, 2.88, 0.616], [-3.038, 9.008, 0.616], [1.519, 2.88, 0.616], [0.0, 0.008, 1.156], [-4.557, 6.136, 1.156], [1.519, 6.136, 1.156], [-1.519, 6.136, 1.156], [0.0, 5.143, 1.445], [3.038, 5.143, 1.445], [-3.038, 5.143, 1.445], [-6.076, 5.143, 1.445], [0.0, 3.233, 1.775], [-4.557, 9.361, 1.775], [-3.038, 3.233, 1.775], [-1.519, 9.361, 1.775], [0.0, 1.343, 2.462], [-4.557, 7.471, 2.462], [1.519, 7.471, 2.462], [-1.519, 7.471, 2.462], [0.0, 9.527, 3.178], [-1.519, 3.399, 3.178], [-3.038, 9.527, 3.178], [1.519, 3.399, 3.178], [0.0, 7.636, 3.866], [-1.519, 1.509, 3.866], [-3.038, 7.636, 3.866], [-6.076, 7.636, 3.866], [0.0, 5.727, 4.196], [3.038, 5.727, 4.196], [-3.038, 5.727, 4.196], [-6.076, 5.727, 4.196], [-4.557, 4.734, 4.484], [-1.519, 4.734, 4.484], [-3.038, 10.861, 4.484], [1.519, 4.734, 4.484], [0.005, 1.858, 5.052], [-4.56, 8.011, 5.019], [1.522, 8.007, 5.067], [-1.519, 8.028, 5.02], [-4.536, 4.305, 6.318], [-1.532, 4.276, 6.289], [-3.051, 10.448, 6.267], [1.513, 4.323, 6.288], [-4.558, 7.493, 6.747], [-1.508, 7.515, 6.752], [0.019, 1.357, 6.79], [1.517, 7.57, 6.837], [-3.03, 6.555, 7.109], [0.006, 6.577, 7.138], [-6.054, 6.554, 7.205], [3.033, 6.62, 7.266], [-1.518, 10.766, 7.411], [-0.01, 4.69, 7.408], [3.036, 4.702, 7.425], [-3.039, 4.671, 7.496], [-4.593, 8.862, 8.017], [-1.49, 8.843, 8.063], [0.019, 2.7, 8.116], [-3.039, 2.714, 8.272], [-2.972, 10.936, 8.739], [-1.525, 4.769, 8.827], [1.516, 4.871, 8.841], [-4.537, 4.769, 9.017], [-3.056, 8.835, 9.251], [1.525, 2.924, 9.366], [-1.45, 2.879, 9.406], [-0.074, 9.007, 9.606], [-3.075, 7.066, 9.796], [-0.041, 7.098, 9.941], [-6.085, 7.27, 10.223], [-1.552, 6.069, 10.276], [-4.495, 9.523, 10.372], [1.406, 5.972, 10.399], [-2.452, 11.285, 10.461], [2.717, 7.47, 10.518], [0.02, 3.386, 10.569], [-1.753, 9.429, 10.572], [-4.197, 5.819, 10.616], [-3.51, 3.264, 11.227], [-6.238, 7.288, 11.89], [-4.372, 10.0, 11.917], [-0.203, 4.012, 12.136], [2.815, 7.315, 12.219], [-2.356, 4.977, 12.277], [-3.11, 11.791, 12.732], [-2.089, 9.298, 12.821], [0.353, 9.263, 12.776], [1.656, 5.328, 12.847], [-0.554, 6.944, 12.904], [-4.967, 5.533, 13.059], [-2.848, 7.049, 13.297], [-4.891, 8.405, 13.387], [-0.147, 2.151, 13.62], [1.637, 7.868, 14.27], [-0.475, 4.819, 14.61], [-6.152, 6.678, 15.02], [-1.606, 10.413, 15.244], [-3.83, 9.739, 15.164], [-3.355, 4.436, 15.16], [-3.81, 7.181, 15.516], [3.703, 6.014, 15.377], [-1.013, 7.517, 15.371], [1.522, 2.933, 15.634], [-1.437, 2.949, 15.721], [1.211, 5.879, 15.757], [-2.044, 5.821, 16.704], [0.0, 9.12, 16.766], [-4.978, 5.653, 17.307], [-2.645, 8.837, 17.254], [-0.162, 4.235, 17.295], [2.169, 7.478, 17.212], [0.418, 1.369, 17.491], [2.542, 4.592, 17.461], [-4.852, 8.119, 17.838], [-2.697, 11.212, 17.594], [-2.81, 3.992, 18.016], [-0.435, 6.999, 18.085], [-3.059, 6.657, 19.063], [-0.791, 9.718, 19.147], [-0.888, 2.402, 19.269], [1.361, 5.568, 19.347], [1.39, 3.086, 19.524], [3.749, 6.035, 19.499], [-5.714, 6.399, 19.74], [-3.417, 9.333, 19.798], [-0.857, 4.838, 19.83], [1.464, 7.926, 19.824], [-3.548, 4.607, 20.367], [-1.279, 7.661, 20.358], [-4.27, 7.718, 21.235], [-2.301, 10.832, 21.183]]}, "structure_relaxed_in_r2scan": {"lattice_angstrom": [[4.557, 6.128, 0.0], [-7.596, 6.128, 0.0], [3.72, 1.036, 36.707]], "species": ["Ir", "Ir", "Ir", "Ir", "Ir", "Ir", "Si", "Si", "Ir", "Ir", "Ir", "Ir", "Si", "Ir", "Ir", "Ir", "Ir", "Si", "Ir", "Si", "Si", "Si", "O", "O", "Ga", "O", "O", "O", "Ga", "Ga", "Ga", "O", "O", "Ga", "Ga", "Ga", "O", "Ga", "O", "O", "O", "O", "O", "O", "O", "O", "Ga", "Ga", "Ga", "Ga", "O", "O", "O", "O", "Ga", "Ga", "Ga", "Ga", "O", "O", "O", "O", "O", "O", "O", "O", "Ga", "Ga", "Ga", "Ga", "O", "O", "O", "O", "Ga", "Ga", "Ga", "Ga", "O", "O", "O", "O", "O", "O", "O", "O", "Ga", "Ga", "Ga", "Ga", "O", "O", "O", "O", "Ga", "Ga", "Ga", "Ga", "O", "O", "O", "O", "O", "O", "O", "O", "Ga", "Ga", "Ga", "Ga", "O", "O", "O", "O", "Ga", "Ga", "Ga", "Ga", "O", "O", "O", "O", "O", "O", "O", "O", "Ga", "Ga", "Ga", "Ga", "O", "O", "O", "O", "Ga", "Ga", "Ga", "Ga", "O", "O", "O", "O", "O", "O", "O", "O", "Ga", "Ga", "Ga", "Ga", "O", "O", "O", "O", "Ga", "Ga", "Ga", "Ga", "O", "O", "O", "O", "O", "O", "O", "O", "Ga", "Ga", "Ga", "Ga", "O", "O", "O", "Ga", "O", "Ga", "Ga", "O", "O", "O", "Ga", "O", "Si", "Si", "Si", "Si", "Ir", "Ir", "Ir", "Si", "Ir", "Ir", "Ir", "Si", "Ir", "Ir", "Ir", "Ir", "Si", "Ir", "Si", "Ir", "Ir", "Ir", "Ir", "Ir", "Si", "Si", "Si", "Si", "Ir", "Ir", "Ir", "Ir", "Ir", "Ir", "Si", "Si", "Ir", "Ir", "Ir", "Ir", "Si", "Si", "Ir", "Ir", "Ir", "Ir", "Ir", "Ir", "Si", "Si", "Si", "Si"], "cartesian_positions_angstrom": [[-1.034, 3.527, -15.302], [1.05, 6.456, -15.22], [-6.059, 5.035, -14.882], [-3.822, 8.143, -14.822], [-1.016, 8.295, -14.878], [-3.343, 5.173, -14.953], [-3.258, 2.743, -14.873], [-1.158, 5.9, -14.572], [3.393, 4.747, -14.387], [-6.412, 7.671, -13.901], [-1.633, 1.297, -13.512], [0.863, 4.23, -13.384], [-2.167, 8.911, -12.889], [-1.819, 4.08, -12.788], [-4.681, 3.968, -12.807], [0.153, 6.666, -12.615], [-2.97, 6.663, -12.621], [-5.342, 6.239, -12.401], [-4.452, 9.213, -12.341], [2.57, 5.497, -12.212], [-0.112, 2.453, -12.157], [1.425, 8.495, -11.898], [-5.923, 6.207, -10.777], [2.938, 6.059, -10.665], [-1.519, 4.74, -10.586], [-0.155, 6.204, -10.53], [-2.869, 6.292, -10.49], [0.122, 2.229, -10.47], [-0.184, 9.747, -10.37], [-3.213, 9.429, -10.231], [1.737, 3.292, -10.226], [1.39, 8.39, -10.215], [-1.578, 8.695, -9.758], [0.009, 0.396, -9.609], [1.46, 6.571, -9.462], [-4.496, 6.548, -9.436], [-4.547, 8.394, -9.364], [-1.503, 6.932, -9.234], [-3.067, 10.821, -8.885], [1.484, 4.627, -8.845], [-4.532, 4.703, -8.826], [-1.501, 4.725, -8.737], [3.02, 6.771, -8.199], [-6.154, 6.712, -8.143], [0.039, 6.819, -8.042], [-2.99, 6.765, -7.958], [3.023, 4.848, -7.448], [-0.004, 4.803, -7.441], [-1.538, 10.975, -7.441], [-2.998, 4.844, -7.414], [0.016, 2.887, -7.188], [-3.022, 2.941, -7.137], [-1.528, 9.089, -7.051], [-4.585, 9.119, -6.914], [-1.512, 1.941, -6.844], [-6.071, 8.045, -6.817], [0.016, 8.148, -6.742], [-3.064, 8.139, -6.727], [-3.055, 11.344, -6.272], [-4.559, 5.188, -6.27], [1.507, 5.22, -6.274], [-1.486, 5.178, -6.242], [0.002, 7.626, -5.002], [-1.521, 1.51, -5.047], [-3.034, 7.599, -4.987], [-6.082, 7.6, -5.026], [-3.038, 10.878, -4.484], [-4.557, 4.751, -4.484], [1.519, 4.751, -4.484], [-1.519, 4.751, -4.484], [0.0, 3.757, -4.196], [-4.557, 9.885, -4.196], [-3.038, 3.757, -4.196], [-1.519, 9.885, -4.196], [0.0, 1.848, -3.866], [-4.557, 7.976, -3.866], [1.519, 7.976, -3.866], [-1.519, 7.976, -3.866], [-3.038, 12.213, -3.178], [-4.557, 6.085, -3.178], [1.519, 6.085, -3.178], [-1.519, 6.085, -3.178], [0.0, 8.141, -2.462], [-1.519, 2.013, -2.462], [-3.038, 8.141, -2.462], [-6.076, 8.141, -2.462], [0.0, 6.251, -1.775], [3.038, 6.251, -1.775], [-3.038, 6.251, -1.775], [-6.076, 6.251, -1.775], [0.0, 4.341, -1.445], [3.038, 4.341, -1.445], [-3.038, 4.341, -1.445], [-1.519, 10.469, -1.445], [0.0, 9.476, -1.156], [-1.519, 3.348, -1.156], [-3.038, 9.476, -1.156], [1.519, 3.348, -1.156], [0.0, 0.476, -0.616], [-4.557, 6.604, -0.616], [1.519, 6.604, -0.616], [-1.519, 6.604, -0.616], [0.0, 9.008, 0.616], [-1.519, 2.88, 0.616], [-3.038, 9.008, 0.616], [1.519, 2.88, 0.616], [0.0, 0.008, 1.156], [-4.557, 6.136, 1.156], [1.519, 6.136, 1.156], [-1.519, 6.136, 1.156], [0.0, 5.143, 1.445], [3.038, 5.143, 1.445], [-3.038, 5.143, 1.445], [-6.076, 5.143, 1.445], [0.0, 3.233, 1.775], [-4.557, 9.361, 1.775], [-3.038, 3.233, 1.775], [-1.519, 9.361, 1.775], [0.0, 1.343, 2.462], [-4.557, 7.471, 2.462], [1.519, 7.471, 2.462], [-1.519, 7.471, 2.462], [0.0, 9.527, 3.178], [-1.519, 3.399, 3.178], [-3.038, 9.527, 3.178], [1.519, 3.399, 3.178], [0.0, 7.636, 3.866], [-1.519, 1.509, 3.866], [-3.038, 7.636, 3.866], [-6.076, 7.636, 3.866], [0.0, 5.727, 4.196], [3.038, 5.727, 4.196], [-3.038, 5.727, 4.196], [-6.076, 5.727, 4.196], [-4.557, 4.734, 4.484], [-1.519, 4.734, 4.484], [-3.038, 10.861, 4.484], [1.519, 4.734, 4.484], [0.004, 1.848, 5.035], [-4.562, 7.996, 5.006], [1.519, 7.998, 5.046], [-1.521, 8.01, 5.003], [-4.544, 4.291, 6.292], [-1.533, 4.272, 6.272], [-3.058, 10.428, 6.244], [1.508, 4.311, 6.267], [-4.561, 7.496, 6.755], [-1.522, 7.514, 6.756], [0.012, 1.369, 6.798], [1.506, 7.585, 6.839], [-3.039, 6.535, 7.053], [0.0, 6.572, 7.083], [-6.063, 6.541, 7.145], [3.021, 6.612, 7.19], [-1.523, 10.751, 7.413], [-0.014, 4.689, 7.412], [3.03, 4.696, 7.421], [-3.054, 4.659, 7.502], [-4.606, 8.865, 8.007], [-1.518, 8.845, 8.038], [0.011, 2.705, 8.114], [-3.035, 2.718, 8.249], [-3.006, 10.965, 8.692], [-1.536, 4.787, 8.803], [1.502, 4.877, 8.798], [-4.528, 4.757, 8.968], [-3.075, 8.838, 9.268], [1.51, 2.936, 9.391], [-1.458, 2.914, 9.421], [-0.09, 9.013, 9.643], [-3.091, 7.065, 9.752], [-0.062, 7.101, 9.914], [-6.103, 7.27, 10.202], [-1.572, 6.085, 10.284], [-4.513, 9.55, 10.371], [1.407, 5.993, 10.368], [-2.52, 11.34, 10.424], [2.728, 7.484, 10.472], [0.003, 3.438, 10.567], [-1.765, 9.485, 10.515], [-4.182, 5.804, 10.616], [-3.507, 3.221, 11.222], [-6.201, 7.259, 11.883], [-4.422, 9.965, 11.957], [-0.202, 4.019, 12.172], [2.805, 7.344, 12.192], [-2.358, 5.025, 12.301], [-3.137, 11.794, 12.675], [-2.11, 9.334, 12.776], [0.373, 9.233, 12.796], [1.658, 5.393, 12.768], [-0.51, 7.012, 12.888], [-4.982, 5.447, 13.02], [-2.764, 7.077, 13.383], [-4.817, 8.286, 13.364], [-0.161, 2.126, 13.587], [1.663, 7.792, 14.322], [-0.426, 4.771, 14.571], [-6.144, 6.633, 14.905], [-1.538, 10.357, 15.22], [-3.762, 9.633, 15.202], [-3.323, 4.372, 15.104], [-3.796, 7.117, 15.557], [3.775, 5.935, 15.392], [-0.942, 7.428, 15.361], [1.538, 2.857, 15.579], [-1.352, 2.904, 15.698], [1.243, 5.795, 15.823], [-2.01, 5.8, 16.704], [0.073, 9.044, 16.758], [-4.906, 5.503, 17.326], [-2.518, 8.794, 17.261], [-0.08, 4.221, 17.259], [2.282, 7.448, 17.181], [0.521, 1.318, 17.503], [2.64, 4.366, 17.469], [-4.752, 8.018, 17.822], [-2.658, 11.189, 17.479], [-2.724, 3.946, 17.965], [-0.34, 6.943, 18.068], [-2.975, 6.593, 19.062], [-0.66, 9.6, 19.178], [-0.782, 2.283, 19.285], [1.436, 5.463, 19.334], [1.514, 2.954, 19.57], [3.804, 5.939, 19.421], [-5.644, 6.271, 19.736], [-3.304, 9.252, 19.792], [-0.785, 4.687, 19.798], [1.558, 7.832, 19.812], [-3.428, 4.529, 20.348], [-1.171, 7.555, 20.355], [-4.221, 7.641, 21.178], [-2.168, 10.745, 21.161]]}}], "notes_on_the_results": {"notes": ["at electron barriers under 0.31 eV the Fermi level is inside r²SCAN's own conduction band, whose electrons may hold the barrier up", "the search could add or remove atoms at the chemical potentials given, as if from a reservoir, and the interface energy includes what that gained; had the two crystals been their only source, with pure elements left over, the same cells would give 1.54 J/m², or less if those elements reacted in turn", "the valence edge is the highest level on the k-mesh, without spin–orbit coupling, so the gap and the hole barrier may be a little over this method's converged values"]}, "run_times": ["structure search with the learned potential PET-MAD, 2 runs (231 to 234 atoms): 1,732 to 1,736 s each on 16 vCPUs (AMD EPYC).", "r²SCAN relaxation, 2 runs (231 to 234 atoms): 627 to 1,099 s each on 16 vCPUs (Intel Xeon).", "r²SCAN single point (231 atoms): 836 s on 60 vCPUs (Intel Xeon).", "r²SCAN single point (234 atoms): 333 s on 60 vCPUs (Intel Xeon)."]}